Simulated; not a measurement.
{"formula": "LaZnSbO", "space_group": "R-3m", "property": "electric field gradients and quadrupole couplings", "method": {"name": "r²SCAN", "program": "dft", "known_error": "In our tests on 74 crystals, 83 quadrupole couplings of various elements lay typically 10% from the measured ones, and within 25% four times in five, though small ones can be far off."}, "notes": ["The gradients are for atoms at rest. Vzz is the tensor's principal value of largest size. A coupling is the size of eQVzz/h, for the isotope's tabulated quadrupole moment Q (Stone, IAEA, INDC(NDS)-0833, 2021).", "Spin–orbit coupling is left out, which can move the gradients at and beside Sb. In our tests it moved some heavy elements' by next to nothing, and Bi's in Bi₂Se₃ by over half.", "The remaining notes are on the crystal's structure and ground state.", "With spin–orbit coupling a gap in r²SCAN is usually too narrow, so it needn't be nearer the real one than the gap without."], "caution": "The crystal's structure or ground state is in some doubt; see the notes after the results.", "values": {"sites": {"La": {"Vzz_1e21_V_per_m2": -4.55, "asymmetry": 0.0, "isotope": "139La", "quadrupole_coupling_size_MHz": 22.7, "highest_NQR_line_MHz": 4.85}, "Zn": {"Vzz_1e21_V_per_m2": 2.76, "asymmetry": 0.0, "isotope": "67Zn", "quadrupole_coupling_size_MHz": 8.13, "highest_NQR_line_MHz": 2.44}, "Sb": {"Vzz_1e21_V_per_m2": 3.98, "asymmetry": 0.0, "Vzz_axis": "along c (towards a neighbouring Zn)", "isotope": "121Sb", "quadrupole_coupling_size_MHz": 52.3, "highest_NQR_line_MHz": 15.7}, "O": {"Vzz_1e21_V_per_m2": -2.16, "asymmetry": 0.0, "isotope": "17O", "quadrupole_coupling_size_MHz": 1.34, "highest_NQR_line_MHz": 0.402}}}, "structure": {"cell": {"a": 4.271, "c": 33.594}, "sites": [["La", "6c", 0, 0, 0.1233], ["Zn", "6c", 0, 0, 0.3051], ["Sb", "6c", 0, 0, 0.388], ["O", "6c", 0, 0, 0.1921]], "relaxed_in": "r²SCAN", "starting_structure": "a guess, made by putting other elements into a structure that a learned potential had relaxed, and scaling its cell"}, "ground_state": {"method": "r²SCAN", "program": "dft", "energy_above_hull_meV_per_atom": 79, "magnetic_order": "none"}, "notes_on_the_results": {"notes": ["By Löwdin's projections, Sb's p orbital along the axis of Vzz holds 1.47 electrons, and the two across it 1.49 each on average. These counts move charge from anions to cations, so they compare only between sites with like neighbours, and to about 0.03 electron. In our tests an imbalance of under 0.2 electron followed the gradient poorly.", "The remaining notes are on the crystal's structure and ground state.", "The crystal lies 79 meV per atom above another structure of this formula, one from the Materials Project in space group P4/nmm.", "In r²SCAN, a gap as narrow as this crystal's is often half the real one, or less."]}, "run_times": {"this_property": ["r²SCAN single point with electric field gradients (8 atoms, 338 k-points): 11 s on 4 vCPUs (AMD EPYC).", "r²SCAN single point (8 atoms, 338 k-points): 15 s on 4 vCPUs (AMD EPYC).", "Together these used 1.7 vCPU-minutes."]}}